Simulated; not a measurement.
{"formula": "K4OF2", "space_group": "Pbam", "property": "refractive index and optical absorption", "method": {"name": "r²SCAN by independent particles, moved to HSE06's gap, without excitons, local fields, phonons or spin–orbit coupling", "program": "dft", "known_error": "In our tests on 54 crystals with direct gaps over 1.2 eV, it missed the refractive index measured below the gap by 3% on average, while Abbe numbers were about a quarter too high, and absorption near the edge was often only half the measured."}, "notes": ["The onsets share the error of HSE06's gap. In our tests on 150 semiconductors to which it gave 1 to 4 eV, HSE06 missed the measured gap by 0.3 eV on average, and was up to about 1 eV too narrow in ionic ones.", "The remaining notes are on the crystal's structure and ground state.", "The gap in r²SCAN is typically 20 to 30% too narrow, by our tests."], "values": {"refractive_index_at_long_wavelengths": 1.53, "electronic_permittivity": 2.34, "refractive_index_at_589_nm": 1.56, "refractive_index_at_589_nm_by_polarisation": {"along a": 1.57, "along b": 1.56, "along c": 1.54}, "birefringence_at_long_wavelengths": 0.022, "birefringence_at_589_nm": 0.029, "abbe_number": 21, "onset_of_direct_absorption_at_1_per_μm_eV": 3.37, "onset_above_band_gap_eV": 0.17, "onset_of_direct_absorption_at_10_per_μm_eV": 4.54, "direct_absorption_at_589_nm_per_μm": 0, "efficiency_of_an_ideal_solar_cell_0.5_μm_thick_by_direct_absorption_percent": 1.8}, "structure": {"cell": {"a": 6.599, "b": 11.005, "c": 3.982}, "sites": [["K", "4g", 0.1516, 0.2119, 0], ["K", "4h", 0.2416, 0.9606, 0.5], ["O", "2a", 0, 0, 0], ["F", "4h", 0.0728, 0.685, 0.5]], "relaxed_in": "r²SCAN", "starting_structure": "a calculated one from the Alexandria database"}, "ground_state": {"method": "r²SCAN", "program": "dft", "energy_above_hull_meV_per_atom": 32, "magnetic_order": "none"}, "notes_on_the_results": {"notes": ["Every transition is moved up by 0.95 eV, which makes the least direct gap 3.30 eV, as in HSE06. The band gap in HSE06 is 3.20 eV, and without phonons nothing is absorbed between the two.", "The transition across r²SCAN's least direct gap, at Γ, is weak: its Kane energy 2|p|²/m is 0.34 eV, as a mean over polarisations (0.00 along a, 0.00 along b and 1.0 along c). That is summed over the 2 transitions within about 0.03 eV of the lowest. No transition at that point up to 3.0 eV higher has a mean Kane energy of 1 eV.", "Some polarisation reaches 1 per μm at 3.32 eV, and at 3.50 eV all of them do, a spread of 0.17 eV. By axis, it is first reached at 3.50 eV along a, 3.38 eV along b and 3.32 eV along c.", "Up to 10 eV, the mean ε₂, smoothed by 0.1 eV, has peaks of 1.1 at 5.0 eV, 1.2 at 6.3 eV, 1.4 at 6.9 eV and 1.0 at 8.7 eV.", "Sunlight (AM1.5G) offers 1.1 mA/cm² above the band gap of 3.20 eV, of which a film 500 nm thick on a mirror, with no reflection at its front, absorbs 0.7 by direct transitions. With only the radiative loss of a perfect absorber with that gap, a film's efficiency would be 1.8%."]}, "run_times": {"this_property": ["HSE06 single point with band energies (14 atoms, 30 k-points, bands at 8 k-points): 8 s on 16 vCPUs (AMD EPYC).", "r²SCAN single point with independent-particle optics (14 atoms, 60 k-points, 30-point k-mesh for the optics, 112 bands, k·p interpolation between the k-points): 57 s on 4 vCPUs (Intel Xeon).", "r²SCAN single point with independent-particle optics (14 atoms, 60 k-points, 1 k-point for the optics, 23 empty bands): 24 s on 4 vCPUs (Intel Xeon).", "Together these used 7.5 vCPU-minutes."]}}